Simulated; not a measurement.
{"formula": "Y2RuIrGa", "space_group": "Imm2", "property": "surface energy and work function", "of": {"face": "(0 1 0)", "termination": "Y, with RuIrGa at 1.72 Å beneath it as cut"}, "method": {"name": "r²SCAN on a slab", "program": "dft", "known_error": "In our r²SCAN tests, work functions were 0.2 eV too low on average and up to 0.7 (37 faces of 16 crystals), and five elements' mean surface energies within 21% of measurement; compounds' are untested."}, "notes": ["The surface stress is rough: in our test on one face of a metal, it went from 0.8 to 1.9 N/m with the mesh and the thickness.", "The cut breaks 16.9 Y–Ga (3.22 Å), 16.9 Y–Y (3.64 Å), 8.5 Y–Ir (2.96 Å) and 8.5 Y–Ru (2.95 Å) bonds per nm², for the two new faces together.", "The slab is bare and stoichiometric. A learned potential (PET-OMat) chose its cut and starting positions, from which r²SCAN relaxed it. A reconstruction may have been missed, and no other thickness was tried.", "The values leave out spin–orbit coupling."], "structure": {"cell": {"a": 4.057, "b": 8.454, "c": 5.833}, "sites": [["Y", "4d", 0, 0.2964, 0], ["Ru", "2a", 0, 0, 0.2679], ["Ir", "2a", 0, 0, 0.7301], ["Ga", "2b", 0, 0.5, 0.5065]], "relaxed_in": "r²SCAN", "starting_structure": "a calculated one from the Open Quantum Materials Database", "slab": {"atoms": 20, "thickness_A": 16.9, "surface_cell": {"a": 4.06, "b": 5.83, "gamma": 90.0}}}, "values": {"surface_energy_J_per_m2": 1.26, "work_function_eV": 2.48, "tensile_surface_stress_averaged_over_directions_N_per_m": 2.2, "outer_atoms_move_out_from_slab_middle_A": {"Y": -0.25}}, "ground_state": {"method": "r²SCAN", "program": "dft", "energy_above_hull_meV_per_atom": 0, "magnetic_order": "none"}, "run_times": {"this_property": ["The learned potential PET-OMat, first guess at the structure, which DFT may not use (5 atoms): 9 s on 4 vCPUs (AMD EPYC).", "The learned potential PET-OMat, screening and relaxations of candidate slabs, 3 runs (at most 112 atoms): from 27 s (1 face) to 2.2 min (12 faces) on 16 vCPUs, summing to 3.2 min.", "r²SCAN relaxation in a fixed cell, 5 runs (cell with vacuum, 6 steps): from 30 s (20 atoms, 63 k-points) to 1.7 min (40 atoms, 28 k-points) on 16 vCPUs (AMD EPYC), summing to 5.0 min.", "r²SCAN single point, 8 runs: from 13 s (5 atoms, 14×14×14 k-mesh) to 72 s (30 atoms, 84 k-points, cell with vacuum) on 16 vCPUs, summing to 5.7 min.", "r²SCAN single point, 2 runs (5 atoms): 52 s (1,800 k-points) and 95 s (2,240 k-points) on 4 vCPUs (AMD EPYC).", "Together these used 3.9 vCPU-hours.", "These runs were for 5 cuts of its faces together."]}}